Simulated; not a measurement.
{"material": "Im-3m Mo(110) on Cmcm SrSn(010)", "family": "joints between two conductors", "design": {"substrate": "SrSn", "film": "Mo", "fit": 1}, "method": "One abrupt interface between two stoichiometric slabs in vacuum, at 0 K, with the film strained to the substrate. Indices are on the axes of each space group's standard setting. Each crystal was relaxed beforehand in r²SCAN+rVV10 in VASP. The learned potential PET-MAD ranked its faces and endings, and with D3 chose the arrangement, and but for magnetic metals and some other magnets set the film's thinning and inner displacements and each slab's far face, which DFT holds as they are. r²SCAN+rVV10 in our DFT code (PAW, 480 eV, dipole correction) relaxed up to 6 Å on each side of the interface, and the same atoms of each slab alone, for up to three pairs of endings. The values are those of the pair with the highest work of separation less the cost of its two cuts, which is the potential's less what the bare slabs gain in DFT.", "check_against_measurements": {"summary": "The works were compared with published values for 30 pairs. The 6 pairs of solid elements, whose values rest on estimated surface energies, were 0.27 J/m² off (root mean square), but the 24 of a metal on a carbide, nitride or boride, mostly measured as liquid drops and then raised by 28% (the median by which the solid metals' calculated surface energies exceed their liquids' measured surface tensions), were 1.3 J/m² too high on average, and their differences hardly beat predicting none (1.15 against 1.26 J/m²). The work functions of 41 faces, nearly all of elements, were 0.31 eV off, and 0.11 eV too low on average. Works between other compounds, and the distance, are unchecked. About a fifth of the library was added after this comparison: most of its magnets, ordered alloys and semimetals, every crystal of over 24 atoms, and those with Pr, Nd or a noble gas.", "properties": {"work of separation": {"bar": "missed, with an error in a change of 1.18 J/m², against a bar of 0.45 and 1.44 for predicting no change", "least_change_taken_as_resolved": "1.45 J/m²"}, "contact potential": {"bar": "missed, with an error in a change of 0.41 eV, against a bar of 0.30 and 0.82 for predicting no change", "least_change_taken_as_resolved": "0.45 eV"}}}, "warnings": ["Nothing tests how far the two crystals would react in time, or whether this interface could be grown. Other faces, endings or oxygen contents can give very different values."], "substrate": {"formula": "SrSn", "space_group": "Cmcm", "lattice_lengths_A": [5.071, 12.067, 4.5], "face": "(010)", "cells_in_the_ending": 1, "outer_planes_before_relaxing": "Sr, Sn at 0.7 Å, Sn at 2.6 Å", "on_the_relaxed_bare_face": "each element's outermost atom lies at a depth of 0.0 Å for Sr and 0.5 Å for Sn", "bare_work_function_eV": 2.11}, "film": {"formula": "Mo", "space_group": "Im-3m", "lattice_lengths_A": [3.149, 3.149, 3.149], "face": "(110)", "cells_in_the_ending": 1, "outer_planes_before_relaxing": "Mo, Mo at 2.2 Å", "note": "The lattice lengths are the unstrained crystal's, and the bare levels the strained film's.", "bare_work_function_eV": 4.73}, "fit": "10 cells of Mo(110) on 3 of SrSn(010), with [3-31] along [101], in 68.4 Å² and 84 atoms; the film is strained by −1.0% and −1.4% in the plane and +0.9% along its normal", "values": {"work_of_separation_J_per_m2": 1.77, "shortest_distance_across_A": 2.88, "contact_potential_eV": 2.62}, "standard_errors": {}, "definitions": {"work_of_separation_J_per_m2": "The energy to part the interface into two relaxed slabs, with the film still strained.", "shortest_distance_across_A": "The shortest distance between an atom of the substrate and one of the film.", "contact_potential_eV": "The film's work function less the substrate's, on the bare faces that join."}, "search": ["the learned potential PET-MAD, with D3's dispersion, relaxed 32 placings, and has a work of separation of 1.82 J/m² for this one", "SrSn ends, before relaxing and in one cell of its face, in Sr, Sn at 0.7 Å, Sn at 2.6 Å"], "other_endings": [], "bonding": "shortest distance across 2.88 Å (Mo–Sn, the film's atom first); contacts within 1.17 times their covalent radii and 0.7 Å of both atoms' shortest: Mo–Sn 11.7 per nm² at 2.88–3.31 Å, Mo–Sr 11.7 per nm² at 3.10–3.30 Å", "structure": {"cell_A": [[4.5, 5.071, 0.0], [-8.999, 5.071, 0.0], [0.0, 0.0, 35.84]], "symbols": "Sr Sn Sn Sr Sr Sn Sn Sr Sr Sn Sn Sr Sr Sn Sn Sr Sr Sn Sn Sr Sr Sn Sn Sr Mo Mo Mo Mo Mo Mo Mo Mo Mo Mo Mo Mo Mo Mo Mo Mo Mo Mo Mo Mo Mo Mo Mo Mo Mo Mo Mo Mo Mo Mo Mo Mo Mo Mo Mo Mo Mo Mo Mo Mo Mo Mo Mo Mo Mo Mo Mo Mo Mo Mo Mo Mo Mo Mo Mo Mo Mo Mo Mo Mo", "substrate_atoms": 24, "positions_from_the_learned_potential_A": [[-3.37, 7.61, 6.65], [-5.62, 5.07, 7.16], [-3.37, 5.07, 9.12], [-1.13, 7.61, 9.82], [-3.36, 5.06, 12.47], [-1.11, 7.58, 13.27], [-3.4, 7.61, 15.49], [-5.59, 5.03, 15.4], [1.13, 2.54, 6.65], [3.37, 5.07, 7.16], [-7.87, 5.07, 9.12], [-5.63, 7.61, 9.82], [-7.88, 5.07, 12.51], [-5.63, 7.59, 13.29], [1.14, 2.49, 15.48], [3.34, 5.08, 15.4], [-3.37, 2.54, 6.65], [-1.13, 5.07, 7.16], [1.13, 5.07, 9.12], [-1.13, 2.54, 9.82], [1.11, 5.07, 12.47], [-1.15, 2.54, 13.27], [-3.37, 2.52, 15.69], [-1.12, 5.06, 15.45], [-0.67, 2.51, 29.19], [0.23, 1.24, 27.03], [-0.67, 2.5, 24.79], [0.24, 1.23, 22.56], [-0.66, 2.5, 20.28], [0.24, 1.23, 18.08], [0.23, 5.04, 29.19], [1.13, 3.77, 27.03], [0.23, 5.04, 24.79], [1.13, 3.77, 22.56], [0.24, 5.04, 20.32], [1.13, 3.79, 18.02], [-3.37, 2.51, 29.19], [2.03, 6.31, 27.03], [-3.37, 2.5, 24.79], [2.04, 6.31, 22.56], [-3.36, 2.5, 20.31], [2.01, 6.28, 18.08], [-2.47, 5.04, 29.19], [-1.57, 3.77, 27.03], [-2.47, 5.04, 24.79], [-1.57, 3.77, 22.56], [-2.47, 5.03, 20.32], [-1.55, 3.73, 18.18], [-1.57, 7.58, 29.19], [-0.67, 6.31, 27.03], [-1.57, 7.58, 24.79], [-0.66, 6.31, 22.56], [-1.57, 7.57, 20.29], [-0.67, 6.35, 18.19], [-5.17, 5.04, 29.19], [-4.27, 3.77, 27.03], [-5.17, 5.04, 24.79], [-4.27, 3.77, 22.56], [-5.16, 5.04, 20.3], [-4.24, 3.8, 18.08], [-4.27, 7.58, 29.19], [-3.37, 6.31, 27.03], [-4.27, 7.58, 24.79], [-3.36, 6.31, 22.56], [-4.25, 7.58, 20.29], [-3.36, 6.28, 18.03], [-7.87, 5.04, 29.19], [-2.47, 8.84, 27.03], [-7.87, 5.04, 24.79], [-2.47, 8.84, 22.56], [-7.86, 5.04, 20.32], [-2.46, 8.85, 18.08], [2.03, 2.51, 29.19], [-6.06, 6.31, 27.03], [2.03, 2.5, 24.79], [-6.06, 6.31, 22.56], [2.03, 2.49, 20.29], [-6.08, 6.33, 18.16], [2.93, 5.04, 29.19], [-5.16, 8.84, 27.03], [2.93, 5.04, 24.79], [-5.17, 8.84, 22.56], [2.93, 5.03, 20.29], [-5.14, 8.82, 18.15]], "relaxed_positions_A": [[-3.37, 7.61, 6.65], [-5.62, 5.07, 7.16], [-3.37, 5.07, 9.12], [-1.13, 7.61, 9.82], [-3.37, 5.04, 12.49], [-1.15, 7.58, 13.22], [-3.39, 7.62, 15.51], [-5.6, 5.04, 15.43], [1.13, 2.54, 6.65], [3.37, 5.07, 7.16], [-7.87, 5.07, 9.12], [-5.63, 7.61, 9.82], [-7.88, 5.06, 12.52], [-5.63, 7.6, 13.29], [1.13, 2.49, 15.5], [3.35, 5.07, 15.42], [-3.37, 2.54, 6.65], [-1.13, 5.07, 7.16], [1.13, 5.07, 9.12], [-1.13, 2.54, 9.82], [1.12, 5.09, 12.49], [-1.1, 2.55, 13.23], [-3.37, 2.52, 15.73], [-1.12, 5.06, 15.44], [-0.66, 2.51, 29.24], [0.24, 1.24, 27.08], [-0.66, 2.51, 24.84], [0.24, 1.24, 22.6], [-0.66, 2.51, 20.34], [0.25, 1.25, 18.14], [0.24, 5.05, 29.24], [1.14, 3.78, 27.08], [0.24, 5.05, 24.84], [1.14, 3.78, 22.6], [0.24, 5.05, 20.36], [1.12, 3.79, 18.1], [-3.36, 2.51, 29.24], [2.04, 6.31, 27.08], [-3.36, 2.51, 24.84], [2.04, 6.32, 22.6], [-3.36, 2.51, 20.36], [2.03, 6.31, 18.16], [-2.46, 5.05, 29.24], [-1.56, 3.78, 27.08], [-2.46, 5.05, 24.84], [-1.56, 3.78, 22.6], [-2.46, 5.05, 20.36], [-1.55, 3.74, 18.22], [-1.56, 7.59, 29.24], [-0.66, 6.31, 27.08], [-1.56, 7.58, 24.84], [-0.66, 6.32, 22.6], [-1.57, 7.59, 20.34], [-0.67, 6.35, 18.22], [-5.16, 5.05, 29.24], [-4.26, 3.78, 27.08], [-5.16, 5.05, 24.84], [-4.26, 3.78, 22.6], [-5.16, 5.05, 20.35], [-4.26, 3.79, 18.16], [-4.26, 7.59, 29.24], [-3.36, 6.31, 27.08], [-4.26, 7.58, 24.84], [-3.36, 6.31, 22.6], [-4.26, 7.58, 20.35], [-3.35, 6.31, 18.11], [-7.86, 5.05, 29.24], [-2.46, 8.85, 27.08], [-7.86, 5.05, 24.84], [-2.47, 8.85, 22.6], [-7.86, 5.05, 20.36], [-2.47, 8.84, 18.14], [2.04, 2.51, 29.24], [-6.06, 6.31, 27.08], [2.04, 2.51, 24.84], [-6.06, 6.32, 22.6], [2.03, 2.52, 20.35], [-6.08, 6.36, 18.21], [2.94, 5.05, 29.24], [-5.16, 8.85, 27.08], [2.94, 5.05, 24.84], [-5.16, 8.85, 22.6], [2.94, 5.05, 20.35], [-5.14, 8.81, 18.21]], "largest_force_eV_per_A": 0.052}, "run_times": ["structure search with the learned potential PET-MAD and D3 (84 atoms): 71 s on 16 vCPUs (AMD EPYC).", "r²SCAN+rVV10 relaxation of a slab in our DFT code, 2 runs (60 to 84 atoms): 69 to 353 s each on 16 vCPUs (Intel Xeon).", "r²SCAN+rVV10 single point of a slab in our DFT code, 2 runs (60 to 84 atoms): 37 to 494 s each on 16 vCPUs (Intel Xeon).", "r²SCAN+rVV10 relaxation of a slab in our DFT code (24 atoms): 69 s on 16 vCPUs (Intel Xeon).", "r²SCAN+rVV10 single point of a slab in our DFT code (24 atoms): 101 s on 16 vCPUs (Intel Xeon)."]}